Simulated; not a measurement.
{"formula": "Y4RhSb", "space_group": "P2_1/m", "property": "Bader charges", "method": {"name": "r²SCAN, with Bader's analysis of the density", "program": "our DFT code", "known_error": "In our tests on over 100 crystals, our DFT code's and VASP's mean charges of an element differed by 0.01 e in the median, and by about 0.3 e at most, in perchlorates, where our DFT code's match a calculation with all the electrons."}, "notes": ["Sites are numbered by element in the order of the structure's list, and are given only where an element's atoms differ by 0.05 e or more.", "A Bader charge is not an oxidation state: in a salt it's usually smaller, and in an alloy it also counts how the atoms share the space.", "Our own script averages the atoms' charges, and gives any maximum of the density on a bond between two like atoms of a non-metal or metalloid to those atoms.", "Electrons between the atoms, as in an electride, count as an atom's unless the density has a maximum there.", "The values leave out spin–orbit coupling."], "structure": {"cell": {"a": 6.147, "b": 6.604, "c": 8.575, "beta": 109.6}, "sites": [["Y", "2e", 0.0626, 0.25, 0.4009], ["Y", "2e", 0.1001, 0.25, 0.8882], ["Y", "4f", 0.4936, 0.5005, 0.2925], ["Rh", "2e", 0.7691, 0.25, 0.572], ["Sb", "2e", 0.6986, 0.25, 0.0452]], "relaxed_in": "r²SCAN", "starting_structure": "a calculated one from the Alexandria database"}, "values": {"mean_charges_e": {"Y": 1.22, "Rh": -2.85, "Sb": -2.04}, "charges_of_unlike_sites_e": {"Y1": 1.39, "Y2": 1.49, "Y3": 1.01}, "mean_basin_volumes_Å3": {"Y": 20.8, "Rh": 37.6, "Sb": 43.1}}, "ground_state": {"method": "r²SCAN", "program": "our DFT code", "energy_above_hull_meV_per_atom": 78, "magnetic_order": "none"}, "run_times": {"this_property": ["Our DFT code, r²SCAN single point with Bader charges (12 atoms, 270 k-points): 15 s on 16 vCPUs (AMD EPYC)."]}}